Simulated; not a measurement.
{"property": "energy of a planar fault", "host": "BAs", "host_structure": "zinc-blende", "fault": "coherent twin boundary on (1 1 1)", "condition": "−3% of normal strain", "series": ["The coherent twin boundary on (1 1 1) in zinc-blende BAs, by normal strain"], "definition": "The energy is the excess over the perfect crystal, for each unit of the fault's area. The twin is a rotated one, which keeps the crystal's polarity. The strain lies along the normal, with the plane's lattice held. Every functional's energy is at r²SCAN's constant normal stress, and counts the work done against that, which is most of the strain's effect, so their agreement on it says little.", "method": "r²SCAN, with plane waves and PAW, in a periodic cell of 52 atoms with no vacuum, and two boundaries in its 70 Å. The stacking defines the structure, so none was searched for. The atoms and the cell relaxed along the normal, keeping the threefold symmetry. The plane waves faded out smoothly about a cutoff of 390 eV, with Gaussian smearing of 0.01 eV, and energies are taken to zero width. It was relaxed on 8×8×1 k-points, and its energy is on 14×14×1. The DFT code's search for lower electronic states ran on each final structure, and included magnetic ones. HSE06, PBEsol and LDA repeated it as single points on r²SCAN's structures, at 300, 300 and 300 eV. The structures were scaled by 0.997 for PBEsol and 0.989 for LDA, which brings the pure host to that functional's own volume. HSE06 took the coarser mesh, and its energies add r²SCAN's change from that to the finer one. TASK gave band edges alone. There is no spin–orbit coupling, and no vibration or temperature. Neighbours are listed out to 2.53 Å, or to 1.22 times the nearest one's distance if that is more.", "known_errors": "Against measured intrinsic, I2 and single Shockley faults in 20 semiconductors, the median error was 10% (6 mJ/m²) in r²SCAN, 11% in HSE06, 18% in PBEsol and 29% in LDA. r²SCAN missed by a factor of 1.7 to 4.6 in ZnO, where it was low, and in GaN, InN, BeO, ZnS and ZnSe, where it was high. Other stackings' energies weren't checked. Cells half as long again moved 14 faults' energies by 1.2 mJ/m² (0.5%) on average, and at most by 9 (2.5%). The effect of strain or of carriers hasn't been checked against measurements.", "fault_energy_mJ_per_m2": {"r2SCAN": 44.1, "HSE06": 40.8, "PBEsol": 25.1, "LDA": 25.1}, "agreement": "The methods agree on the sign. They span 19, or 56% of their mean size.", "band_edges": {"about": "These are one-electron levels of the repeated cell, with no exciton. Each shift is from the perfect crystal's edge, aligned by the atoms' potentials midway between faults, and a narrowing over the gap means that the bands overlap. r²SCAN looked for the edges at the crystal's valleys and along lines of the plane's zone, and the other functionals took its best k-points, which are in the cell's first two reciprocal vectors. A share is a level's within 4 Å of a fault's middle, where 23% of the atoms lie. A level that the fault binds weakly or repels depends on the faults' spacing, and on the field that their steps of potential leave between them. A shift away from the gap comes from the repetition, and a lone fault has none. Against 12 measured falls of an exciton's energy at stacking faults, HSE06's narrowing had a median error of 23% (0.03 eV). It was within 15% for six of seven faults in 4H-SiC and 78% too large for the (4,1) fault, and 31 to 52% too small in GaN, ZnO and GaAs. Other boundaries' levels weren't checked. Cells half as long again moved five narrowings by 0.02 eV (14%) on average, and more than doubled 3C-SiC's, which is polar.", "HSE06": {"perfect_gap_eV": 1.592, "narrowing_eV": -0.029, "last_filled_level": {"shift_eV": -0.012, "share_near_a_fault": 0.22, "k_in_the_plane": [0.0, 0.0]}, "first_empty_level": {"shift_eV": 0.017, "share_near_a_fault": 0.25, "k_in_the_plane": [0.425, 0.0]}}, "r2SCAN": {"perfect_gap_eV": 1.134, "narrowing_eV": -0.03, "last_filled_level": {"shift_eV": -0.013, "share_near_a_fault": 0.22, "k_in_the_plane": [0.0, 0.0]}, "first_empty_level": {"shift_eV": 0.017, "share_near_a_fault": 0.27, "k_in_the_plane": [0.425, 0.0]}}, "TASK": {"perfect_gap_eV": 1.317, "narrowing_eV": -0.041, "last_filled_level": {"shift_eV": -0.014, "share_near_a_fault": 0.22, "k_in_the_plane": [0.0, 0.0]}, "first_empty_level": {"shift_eV": 0.027, "share_near_a_fault": 0.21, "k_in_the_plane": [0.4, 0.0]}}, "agreement_on_the_narrowing": "The methods agree on the sign. They span 0.012, or 36% of their mean size."}, "rise_in_an_electron's_potential_energy_across_the_fault_towards_the_cation_face_eV": {"r2SCAN": -0.039, "HSE06": -0.043, "PBEsol": -0.04, "LDA": -0.041}, "at_the_fault_r2SCAN": {"energy_for_each_cell_of_the_plane_meV": 27.3, "area_of_that_cell_ang2": 9.91, "on_the_coarser_mesh_mJ_per_m2": 44.5, "expansion_along_the_normal_ang": 0.028, "layers_by_cubic_or_hexagonal_stacking": "cccccchcccccccccccchcccccc", "nearest_inequivalent_atoms": [{"element": "As", "height_ang": -4.36, "stacking": "cubic", "neighbours_ang": "1 B at 2.026, 3 B at 2.060", "bader_charge_e": -0.22}, {"element": "B", "height_ang": -3.71, "stacking": "cubic", "neighbours_ang": "1 As at 2.025, 3 As at 2.060", "bader_charge_e": 0.22}, {"element": "As", "height_ang": -1.68, "stacking": "cubic", "neighbours_ang": "1 B at 2.025, 3 B at 2.061", "bader_charge_e": -0.21}, {"element": "B", "height_ang": -1.02, "stacking": "hexagonal", "neighbours_ang": "1 As at 2.049, 3 As at 2.061", "bader_charge_e": 0.2}, {"element": "As", "height_ang": 1.02, "stacking": "hexagonal", "neighbours_ang": "1 B at 2.049, 3 B at 2.062", "bader_charge_e": -0.22}, {"element": "B", "height_ang": 1.69, "stacking": "cubic", "neighbours_ang": "1 As at 2.023, 3 As at 2.062", "bader_charge_e": 0.22}, {"element": "As", "height_ang": 3.71, "stacking": "cubic", "neighbours_ang": "1 B at 2.023, 3 B at 2.060", "bader_charge_e": -0.22}, {"element": "B", "height_ang": 4.36, "stacking": "cubic", "neighbours_ang": "1 As at 2.026, 3 As at 2.060", "bader_charge_e": 0.22}]}, "perfect_crystal_r2SCAN": {"space_group": "F-43m (216)", "unstrained_cell_to_which_the_indices_refer": {"a_ang": 4.785, "b_ang": 4.785, "c_ang": 4.785, "alpha": 90.0, "beta": 90.0, "gamma": 90.0}, "bulk_modulus_at_fixed_shape_and_sites_GPa": 141, "unstrained_gap_eV": 1.38, "stress_xx_yy_zz_GPa_tension_positive": [-1.3, -1.3, -11.4], "atoms": [{"element": "As", "neighbours_ang": "1 B at 2.026, 3 B at 2.060", "bader_charge_e": -0.22}, {"element": "B", "neighbours_ang": "1 As at 2.026, 3 As at 2.060", "bader_charge_e": 0.22}]}, "structure_r2SCAN": {"space_group": "P6_3mc (186)", "cell_ang": [[3.383, 0.0, 0.0], [1.692, 2.93, 0.0], [0.0, 0.0, 69.724]], "atoms_ang": ["B 0.000 0.000 -0.028", "As 0.000 0.000 1.998", "B 3.383 1.953 2.651", "As 3.383 1.953 4.677", "B 1.692 0.977 5.331", "As 1.692 0.977 7.357", "B 0.000 0.000 8.010", "As 0.000 0.000 10.036", "B 3.383 1.953 10.689", "As 3.383 1.953 12.715", "B 1.692 0.977 13.369", "As 1.692 0.977 15.393", "B 0.000 0.000 16.051", "As 0.000 0.000 18.099", "B 1.692 0.977 18.761", "As 1.692 0.977 20.783", "B 3.383 1.953 21.436", "As 3.383 1.953 23.462", "B 0.000 0.000 24.116", "As 0.000 0.000 26.142", "B 1.692 0.977 26.795", "As 1.692 0.977 28.821", "B 3.383 1.953 29.475", "As 3.383 1.953 31.501", "B 0.000 0.000 32.154", "As 0.000 0.000 34.180", "B 1.692 0.977 34.834", "As 1.692 0.977 36.860", "B 3.383 1.953 37.513", "As 3.383 1.953 39.539", "B 0.000 0.000 40.193", "As 0.000 0.000 42.219", "B 1.692 0.977 42.872", "As 1.692 0.977 44.898", "B 3.383 1.953 45.551", "As 3.383 1.953 47.577", "B 0.000 0.000 48.231", "As 0.000 0.000 50.255", "B 1.692 0.977 50.912", "As 1.692 0.977 52.961", "B 0.000 0.000 53.622", "As 0.000 0.000 55.645", "B 3.383 1.953 56.298", "As 3.383 1.953 58.324", "B 1.692 0.977 58.978", "As 1.692 0.977 61.004", "B 0.000 0.000 61.657", "As 0.000 0.000 63.683", "B 3.383 1.953 64.337", "As 3.383 1.953 66.363", "B 1.692 0.977 67.016", "As 1.692 0.977 69.042"]}, "run_times": ["r²SCAN relaxation of the perfect crystal, in the DFT code (2 atoms): 7 s on 8 vCPUs (AMD EPYC).", "r²SCAN relaxation of a fault, with single points of it and of the perfect crystal, in the DFT code (52 atoms): 362 s on 16 vCPUs (Intel Xeon 6975P-C).", "HSE06 single points on r²SCAN's structures, in the DFT code (52 atoms): 766 s on 16 vCPUs (AMD EPYC).", "PBEsol search for the perfect crystal's volume, in the DFT code (2 atoms): 7 s on 8 vCPUs (AMD EPYC).", "PBEsol single points on r²SCAN's structures, in the DFT code (52 atoms): 235 s on 16 vCPUs (Intel Xeon 6975P-C).", "LDA search for the perfect crystal's volume, in the DFT code (2 atoms): 5 s on 8 vCPUs (Intel Xeon).", "LDA single points on r²SCAN's structures, in the DFT code (52 atoms): 123 s on 16 vCPUs (AMD EPYC).", "TASK single points on r²SCAN's structures, in the DFT code (52 atoms): 443 s on 16 vCPUs (AMD EPYC 9755)."]}